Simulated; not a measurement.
{"formula": "BaY4Si5O17", "space_group": "P2_1/m", "property": "point defect", "of": {"defect": "Zr on Y's site", "site": ["Y", "4f", 0.3523, 0.6584, 0.0185]}, "method": {"name": "HSE06 supercell at one k-point, with the atoms held where r²SCAN left them after a search in PBEsol, and corrected for its size", "program": "VASP 6.6.1, with our DFT code for the band gap and the permittivities, and pydefect 0.10.1 for the correction", "known_error": "Twenty donors' levels were 0.13 eV from measured ones on average, but the eight deeper than 0.1 eV were 0.3 off and the worst 1.2."}, "notes": ["Charges from +1 to −1 were calculated, in a supercell of 162 atoms whose images lie 10.0 Å apart. There, at one mean-value k-point, away from Γ, VASP relaxed twelve defect structures with PBEsol, and then, with r²SCAN, the best at each charge that the defect held. A relaxation stops, often at its first step in the second functional, once it is predicted to gain under 4 meV more in the first or 8 meV in the second, and that gain is counted. One that runs out of steps may have up to 50 meV left. The size correction (after Kumagai and Oba) uses a static permittivity of 8.8 to 10.8 by axis. Of two sites it is on the one that is lowest at a charge of +1, by 0.13 eV in PBEsol. Its other charges were started only there, and on another site its levels may differ.", "Where Zr has a partly filled d or f shell, its levels are less sure, since its structures and spins come from semilocal functionals, and a hybrid too can misplace such a shell.", "Only the nearest neighbours are listed, so longer bonds may be left out.", "The remaining notes are on the crystal's structure and ground state.", "The gap in r²SCAN is typically 20 to 30% too narrow, by our tests."], "caution": "Some of these results are doubtful; see the notes after them.", "values": {"host_band_gap_eV": 6.64, "stable_charges": [1, 0, -1], "transition_levels": [{"charges": "+1/0", "above_valence_band_eV": 5.27, "below_conduction_band_eV": 1.37}, {"charges": "0/-1", "above_valence_band_eV": 6.47, "below_conduction_band_eV": 0.17}]}, "structure": {"cell": {"a": 5.542, "b": 19.794, "c": 6.881, "beta": 106.65}, "sites": [["Ba", "2e", 0.2433, 0.25, 0.3107], ["Y", "4f", 0.3011, 0.0389, 0.6182], ["Y", "4f", 0.3523, 0.6584, 0.0185], ["Si", "2e", 0.0644, 0.25, 0.7807], ["Si", "4f", 0.1968, 0.0608, 0.0956], ["Si", "4f", 0.2284, 0.6358, 0.4927], ["O", "2a", 0, 0, 0], ["O", "2e", 0.3559, 0.25, 0.9186], ["O", "2e", 0.8665, 0.25, 0.9142], ["O", "4f", 0.0184, 0.1837, 0.6304], ["O", "4f", 0.0437, 0.1284, 0.1151], ["O", "4f", 0.1031, 0.5635, 0.5188], ["O", "4f", 0.3624, 0.6735, 0.703], ["O", "4f", 0.3696, 0.0732, 0.9412], ["O", "4f", 0.3741, 0.0342, 0.3131], ["O", "4f", 0.4194, 0.6295, 0.3516]], "relaxed_in": "r²SCAN", "starting_structure": "a calculated one from the Materials Project"}, "ground_state": {"method": "r²SCAN", "program": "our DFT code", "energy_above_hull_meV_per_atom": 0, "magnetic_order": "none"}, "notes_on_the_results": {"notes": ["VASP then ran HSE06 on three of the defect's structures and on the perfect cell, with the atoms held. Those are the states that were stable in r²SCAN or might become so, with any other spin that lay lowest in PBEsol but that neither of the two could hold, and the hybrid hasn't tested any other charge. The valence-band top is the perfect cell's highest level, moved by r²SCAN's step from its k-point to the true top, and the gap of 6.6 eV is HSE06's by our DFT code.", "As the Fermi level rises through the gap, the defect's charge goes from +1 to 0, then −1. (+1/0) lies 5.27 eV above the valence-band top and 1.37 eV below the conduction-band bottom. (0/−1) lies 6.47 eV above the valence-band top and 0.17 eV below the conduction-band bottom.", "Counting from the valence-band top, the study from r²SCAN's energies, in the same gap, has (+1/0) at 5.29 eV; (0/−1) at 6.43 eV.", "At a charge of +1, it has 6 O at 2.01 to 2.25 Å, where Y had 6 O at 2.20 to 2.39 Å. At a charge of 0, with one unpaired electron and 81% of the atoms' spin on one Zr, it has 6 O at 2.06 to 2.31 Å, where Y had 6 O at 2.20 to 2.39 Å. At a charge of −1, it has 6 O at 2.08 to 2.33 Å, where Y had 6 O at 2.20 to 2.39 Å.", "In the study in r²SCAN, the last electron at a charge of −1 is bound hardly more deeply, if at all, than one that traps itself in the perfect crystal, which gains 0.44 eV with its self-interaction avoided. So it may belong or pass to the host, and that charge may not be stable. HSE06 often makes so wide a gap too narrow, by a few tenths of an eV or, in the widest, by over 2 eV, so levels may lie further from one edge or both than is given, and one just inside the true gap may be missed."]}, "run_times": {"this_property": ["Our DFT code, r²SCAN single point (54 atoms, 12 k-points): 11 s on 16 vCPUs (AMD EPYC).", "Our DFT code, HSE06 single point with band energies (54 atoms, 10 k-points, bands at 2 k-points): 4.4 min on 32 vCPUs (AMD EPYC).", "Our DFT code, r²SCAN single point with band energies (54 atoms, 24 k-points, bands at 4 k-points): 20 s on 16 vCPUs (AMD EPYC).", "Our DFT code, r²SCAN DFPT Γ-point phonons, permittivity and Born charges with their ground state (54 atoms, 12 k-points, further k-points of its own for the field's response): 5.2 min on 16 vCPUs (AMD EPYC).", "pydefect, finite-size charge corrections, 13 runs: 3 to 4 s each on 4 vCPUs, summing to 46 s.", "Its runs, timed or not, include those on the perfect crystal, and the semilocal search for the defect's structures."]}}